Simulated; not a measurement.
{"formula": "Mg3AgAu12", "space_group": "P4/mmm", "property": "orbital make-up of the electronic states", "method": {"name": "r²SCAN, with Löwdin's projections of the states", "program": "our DFT code", "known_error": "In our tests on 61 crystals, our DFT code and VASP agreed within 0.05 eV on a centre and 1 point on a share nine times in ten, but another choice of orbitals often changes a share by 10 to 60% of itself, and typically moves a centre by 0.1 eV, or by 0.3 for an early metal's d and 0.7 for a metal's p."}, "notes": ["Our DFT code projects the states on free atoms' orbitals, made orthogonal by Löwdin's method, and our own script averages over energy, so counts and shares are approximate.", "A shell's centre is the mean energy of the middle 80% of its filled states, over all its element's atoms, and its marks are the means around their 10% and 90% points. Its count includes its share of the bonds, so a formally empty shell has one too.", "Energies are from the Fermi level, and states are counted down to −12 eV. A shell may have gaps between its marks, so its centre is a mean and needn't be a level. Weight in a distant band can pull a mark far out, and the centre too.", "Densities of states are of both spins, and are converged to about 5%, except beside narrow peaks and in dips. Those at the Fermi level are averaged over about 0.1 eV, so beside a steep edge they take in its tail.", "These states are calculated without spin–orbit coupling, which would split Au 5d."], "caution": "Some of these results are doubtful; see the notes after them.", "values": {"filled_shells": {"Ag 4d": {"electrons_per_atom": 9.9, "centre_eV": -4.58, "lower_mark_eV": -6.4, "upper_mark_eV": -3.0}, "Au 5d": {"electrons_per_atom": 9.8, "centre_eV": -4.7, "lower_mark_eV": -6.5, "upper_mark_eV": -2.8}}, "states_at_the_fermi_level_per_eV_per_atom": 0.28, "mean_states_per_eV_per_atom_in_ranges_from_the_fermi_level": {"−1.5 to 0 eV": 0.25, "−0.3 to 0 eV": 0.33, "0 to 0.3 eV": 0.27, "0 to 1.5 eV": 0.27}, "shares_at_the_fermi_level_percent": {"Au 5d": 24, "Ag 4d": 1, "the rest": 76}, "states_at_the_fermi_level_per_eV_per_atom_of_its_element": {"Ag 4d": 0.03, "Au 5d": 0.088}}, "structure": {"cell": {"a": 4.116, "c": 16.361}, "sites": [["Mg", "1a", 0, 0, 0], ["Mg", "2g", 0, 0, 0.2507], ["Ag", "1b", 0, 0, 0.5], ["Au", "1c", 0.5, 0.5, 0], ["Au", "1d", 0.5, 0.5, 0.5], ["Au", "2h", 0.5, 0.5, 0.2488], ["Au", "4i", 0, 0.5, 0.1246], ["Au", "4i", 0, 0.5, 0.3728]], "relaxed_in": "r²SCAN", "starting_structure": "a calculated one from the Alexandria database"}, "ground_state": {"method": "r²SCAN", "program": "our DFT code", "energy_above_hull_meV_per_atom": 12, "magnetic_order": "none"}, "notes_on_the_results": {"notes": ["Within 1.5 eV of the Fermi level the density of states, per eV and atom and averaged over about 0.1 eV, is highest (0.33) at −0.20 eV. Within 1.5 eV of the Fermi level it is lowest (0.16) at −0.95 eV.", "The rest of the states lies in shells that aren't named, such as most elements' outer s, or in no orbital, as between the atoms. At the Fermi level it is so large that the named shells are a poor description. Most metals' empty p shells aren't projected on, so their neighbours' counts and shares take in part of that weight."]}, "run_times": {"this_property": ["Our DFT code, r²SCAN single point with density of states (16 atoms, 243 k-points, 1,024-point k-mesh for the density of states): 47 s on 16 vCPUs (Intel Xeon)."]}}